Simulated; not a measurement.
{"material": "amorphous Si₂N₂O", "defect": "Eu in place of Si", "method": "These results are calculated by density functional theory, in the hybrid HSE06 unless a key names another functional. The film is modelled by 6 periodic cells, with no surface, which were chosen from 32 for a low energy, a wide gap and few dangling bonds. First the learned potential PET-MAD-S 1.6 quenched 1 from the melt at about 60 K/ps, with springs to keep hot anions from pairing; learned NEP potentials quenched 5 from the melt at about 4 K/ps and a chosen density, with springs against gas molecules, and the learned PET-MAD-S 1.6 annealed those. r²SCAN then aged each by keeping whichever of over 100 local disturbances lowered it, and r²SCAN+rVV10 relaxed it to zero stress. Plain r²SCAN then relaxed its atoms once more. Each site is a random Si atom of a cell. The film only relaxes about the defect, and isn't melted or annealed with it, so an impurity that was there during growth may be bonded otherwise. Our plane-wave PAW DFT code relaxed each charge at fixed volume and spin, first in r²SCAN (500 eV) from distorted starts and from the neighbouring charges' structures, and then in HSE06 (450 eV) from the best of those, at the k-point (¼, ¼, ¼), with Γ too for the band edges. Spin–orbit coupling and zero-point motion are left out. Charged cells have Kumagai and Oba's correction, and vertical levels that of Gake et al., both in our own code, with the film's dielectric constants from perturbation theory in r²SCAN, at Γ in one to three of its cells.", "known_error": "In our tests, mostly on vacancies, H and main-group guests in oxides and nitrides, a site's thermodynamic level in HSE06 moved by 0.05 eV in VASP at the same structures (root mean square), by 0.2 in a cell four times as large, and by 0.2 with 60% more starts, which moved a mean of six sites by 0.1. Most hardly moved, and a few by 1 eV or more. Those starts moved HSE06's vertical levels by 0.4 eV, and formation energies in both HSE06 and r²SCAN by 0.2, apart from two sites in Si₃N₄. Where we compared them, HSE06's gaps of such cells lay from about 1.5 eV under measured ones (SiO₂ and AlN) to about 1 over (Nb₂O₅), so whether a level near an edge is in a real film's gap isn't settled.", "check_against_measurements": "We found no measured level of an identified defect in an amorphous nitride. In HSE06, eleven vertical levels in amorphous oxides were 0.9 eV from measured absorption, photoemission and detrapping energies (root mean square), which misses our bar of 0.6, though an absorption also has the attraction that these leave out. The error in a change was 1.2 eV, against 2.1 for predicting none. HSE06's thermodynamic levels in two silicate glasses failed against redox potentials in melts: under 80% of pairs were in order, and changes were worse than predicting none. A melt compensates each charge and these cells don't, and the errors follow the defect's charge, by about 1 eV for each unit.", "warnings": ["Where a relaxed state has an unpaired hole on the film's anions, its spin was only tried parallel to the 4f shell's."], "definitions": "A level is the Fermi level at which two relaxed charges are equal in energy, whatever barrier lies between them. A vertical level keeps the atoms of its first charge, and has no attraction between electron and hole. Each method's edges are its own highest filled and lowest empty levels of the same cell with nothing added. They can be tail states, and they and the film's own traps can lie on the miscoordinated atoms that a fast quench leaves. U is the level at which a charge gains an electron less that at which it loses one. It is given only at sites where every carrier is on or beside the defect, and the spin on the Eu changes in both steps with no bond between anions made or broken, so its mean needn't be the difference of the mean levels. A carrier counts as spread if under about half of it lies in a sphere of 15 atoms' volume. So small a cell can't hold a shallow, hydrogen-like state. A state with no unpaired electron is spin-restricted. Each method has its own state of each charge, which is the lowest that it found, except that one with a spread carrier has to be 0.7 eV lower to count, and one with a carrier trapped elsewhere 0.5 eV. Charges that weren't tried can be lower, as the film itself can trap further carriers. A bond is any contact within 0.45 Å of the covalent radii's sum that no third atom bridges at over 80°. Formation energies have the Fermi level at the method's own valence edge, and exchange atoms with distorted bcc Eu and Si. They leave out what the glass itself gained, where undoing the defect shows a gain. If the Eu held all the change, its formal valence would be the charge plus 4. An atom's spin or share is that in its Voronoi cell.", "charges_tried": ["0", "−1", "−2"], "site": "1 of 6", "place_angstrom": [10.53, 1.73, 9.34], "bonds_of_the_Si_that_was_there_in_r2scan": "O at 1.61, N at 1.73, N at 1.74, N at 1.77 Å", "the_host_cells_atoms_by_number_of_bonds_in_r2scan": {"N": {"3": 44}, "O": {"2": 22}, "Si": {"4": 44}}, "structure_before_relaxing_made_from_the_r2scan_host": {"lattice_angstrom": [[11.022, -0.137, 0.061], [-0.137, 10.921, 0.035], [0.061, 0.035, 10.791]], "positions_angstrom": {"N1": [3.45, 0.89, 3.95], "N2": [7.99, 3.3, 9.17], "N3": [1.53, 9.65, 4.34], "N4": [6.12, 5.06, 7.89], "N5": [3.49, 0.44, 9.02], "N6": [10.26, 2.83, 3.14], "N7": [5.55, 7.4, 6.23], "N8": [6.37, 1.04, 4.39], "N9": [5.03, 4.61, 10.49], "N10": [3.64, 9.05, 10.58], "N11": [4.93, 0.68, 6.58], "N12": [4.88, 2.7, 8.5], "N13": [4.54, 2.79, 2.05], "N14": [6.62, 2.12, 0.44], "N15": [1.38, 8.79, 1.58], "N16": [0.16, 9.2, 6.72], "N17": [6.08, 4.74, 2.17], "N18": [4.64, 6.94, 9.14], "N19": [0.5, 1.02, 10.42], "N20": [4.67, 9.4, 4.94], "N21": [1.73, 7.89, 9.53], "N22": [10.86, 1.03, 7.78], "N23": [0.22, 6.28, 5.93], "N24": [6.95, 2.76, 6.6], "N25": [2.53, 2.38, 7.16], "N26": [7.3, 9.43, 4.46], "N27": [10.36, 9.59, 9.31], "N28": [8.84, 5.11, 7.34], "N29": [10.56, 7.89, 3.03], "N30": [3.05, 0.75, 0.91], "N31": [2.53, 7.8, 6.18], "N32": [8.3, 6.75, 2.13], "N33": [10.37, 7.36, 0.24], "N34": [9.1, 0.98, 10.05], "N35": [9.21, 7.87, 5.26], "N36": [0.75, 1.43, 5.12], "N37": [8.6, 5.72, 10.04], "N38": [2.05, 6.96, 3.7], "N39": [0.64, 3.85, 7.04], "N40": [9.26, 0.19, 4.24], "N41": [9.79, 4.44, 0.94], "N42": [3.1, 6.57, 0.95], "N43": [4.09, 9.12, 7.78], "N44": [10.11, 7.2, 8.21], "O45": [8.88, 10.09, 6.84], "O46": [9.87, 9.85, 1.2], "O47": [10.54, 3.34, 9.5], "O48": [2.37, 10.61, 6.56], "O49": [6.84, 0.93, 8.58], "O50": [6.06, 7.17, 3.55], "O51": [3.49, 4.93, 3.18], "O52": [5.25, 3.57, 4.64], "O53": [3.29, 4.76, 8.22], "O54": [2.64, 5.07, 5.75], "O55": [0.96, 5.16, 2.22], "O56": [7.74, 3.3, 3.99], "O57": [2.48, 2.73, 9.91], "O58": [1.22, 2.88, 1.32], "O59": [0.76, 0.7, 2.84], "O60": [7.61, 0.08, 2.02], "O61": [5.17, 0.2, 2.26], "O62": [9.73, 3.52, 5.61], "O63": [5.55, 10.76, 10.72], "O64": [5.86, 6.99, 0.84], "O65": [9.43, 5.41, 3.97], "O66": [7.38, 7.38, 8.23], "Si67": [5.92, 6.76, 7.84], "Si68": [9.25, 3.81, 4.11], "Si69": [10.39, 4.69, 6.56], "Si70": [5.65, 3.52, 0.91], "Si71": [5.9, 1.73, 7.52], "Si72": [6.59, 2.67, 4.93], "Si73": [6.59, 6.4, 2.18], "Si74": [6.31, 0.56, 1.16], "Si75": [4.82, 4.06, 3.15], "Si76": [1.79, 0.45, 4.12], "Si77": [10.37, 7.54, 6.53], "Si78": [-0.01, 8.1, 9.4], "Si79": [3.89, 10.71, 10.58], "Si80": [7.62, 0.06, 3.66], "Si81": [3.29, 2.1, 8.67], "Si82": [8.79, 9.6, 5.28], "Si83": [3.92, 1.23, 2.32], "Si84": [9.26, 6.14, 0.75], "Si85": [4.81, 4.37, 8.78], "Si86": [4.87, 0.24, 4.88], "Si87": [9.22, 4.12, 10.12], "Si88": [6.03, 8.3, 4.73], "Si89": [10.08, 10.69, 10.61], "Si90": [1.87, 6.44, 5.35], "Si91": [4.15, 8.36, 6.25], "Si92": [1.65, 9.28, 5.99], "Si93": [9.28, 7.0, 3.66], "Si94": [0.86, 2.12, 6.69], "Si95": [7.5, 4.04, 7.65], "Si96": [10.61, 1.26, 3.86], "Si97": [2.34, 4.12, 7.06], "Si98": [3.67, 10.72, 7.55], "Si99": [4.69, 6.29, 10.82], "Si100": [10.69, 8.48, 1.47], "Si101": [2.33, 8.04, 0.41], "Si102": [8.66, 6.42, 8.5], "Si103": [7.6, 1.76, 9.76], "Si104": [0.05, 3.86, 1.82], "Si105": [10.28, 10.24, 7.7], "Si106": [1.23, 8.39, 3.25], "Si107": [1.76, 1.75, 0.3], "Si108": [2.42, 5.86, 2.42], "Si109": [3.47, 8.23, 9.07], "Eu110": [10.53, 1.73, 9.34]}}, "gap_in_hse06_ev": 5.14, "gap_in_r2scan_ev": 4.16, "levels": [{"charges": "0/−1", "above_valence_edge_in_hse06_ev": 1.43, "below_conduction_edge_in_hse06_ev": 3.71, "above_valence_edge_in_r2scan_ev": 0.85, "notes_on_hse06": ["Here the spin changes on the atoms beside the Eu, and hardly on the Eu itself."]}, {"charges": "−1/−2", "above_valence_edge_in_hse06_ev": 3.58, "below_conduction_edge_in_hse06_ev": 1.55, "above_valence_edge_in_r2scan_ev": 2.81}], "vertical_levels": [{"from_charge": "0", "to_charge": "−1", "above_valence_edge_in_hse06_ev": 2.49, "below_conduction_edge_in_hse06_ev": 2.65}, {"from_charge": "−1", "to_charge": "0", "above_valence_edge_in_hse06_ev": 0.57, "below_conduction_edge_in_hse06_ev": 4.56}, {"from_charge": "−1", "to_charge": "−2", "above_valence_edge_in_hse06_ev": 4.41, "below_conduction_edge_in_hse06_ev": 0.73}, {"from_charge": "−2", "to_charge": "−1", "above_valence_edge_in_hse06_ev": 2.78, "below_conduction_edge_in_hse06_ev": 2.36}], "states_in_hse06": [{"charge": "0", "unpaired_electrons": 7, "carriers": "on or beside the defect", "lowest_of_the_charges_tried_at_fermi_levels": "below 1.43 eV", "formation_energy_in_r2scan_ev": 2.15, "bonds_of_the_added_Eu": "N at 2.22, O at 2.31, N at 2.39, N at 2.42, O at 2.55, N at 2.55, O at 2.70, N at 2.88 Å", "atoms_with_most_spin": [{"atom": "Eu110", "spin": 6.05}, {"atom": "N19", "spin": 0.69, "from_the_added_atom_angstrom": 2.4, "bonds": "Si at 1.67, Si at 1.70, Eu at 2.42 Å"}, {"atom": "N27", "spin": 0.16, "from_the_added_atom_angstrom": 3.7, "bonds": "Si at 1.72, Si at 1.74, Si at 1.76 Å"}], "unpaired_electrons_tried_in_either_method": [7], "starts": {"HSE06": 3, "r²SCAN": 14}, "largest_force_ev_per_angstrom": 0.025, "relaxed_positions_of_atoms_that_moved_over_0.15_angstrom": {"N2": [8.15, 3.35, 9.1], "N19": [0.62, 0.61, 10.5], "N22": [11.1, 0.84, 7.63], "N23": [0.22, 6.19, 6.17], "N25": [2.66, 2.29, 7.06], "N28": [8.63, 5.3, 7.29], "N34": [9.09, 1.04, 10.23], "N36": [0.85, 1.43, 4.97], "N37": [8.33, 5.96, 10.09], "N38": [1.84, 6.85, 3.7], "N39": [0.69, 3.64, 7.08], "N41": [9.74, 4.49, 0.76], "N44": [9.95, 7.31, 8.23], "O46": [9.72, 9.82, 1.14], "O47": [10.44, 4.58, 8.87], "O55": [1.06, 4.91, 2.08], "O56": [7.82, 3.37, 4.11], "O57": [2.29, 2.54, 9.81], "O58": [0.74, 2.7, 0.9], "O62": [9.73, 3.62, 5.81], "O65": [9.59, 5.41, 3.94], "O66": [7.18, 7.54, 8.24], "Si68": [9.34, 3.85, 4.27], "Si69": [10.37, 4.66, 6.99], "Si87": [9.15, 4.5, 9.91], "Si94": [1.0, 1.95, 6.57], "Si102": [8.46, 6.59, 8.49], "Si104": [-0.09, 3.83, 1.73], "Si107": [1.77, 1.56, 0.32], "Eu110": [10.85, 2.34, 9.25]}}, {"charge": "−1", "unpaired_electrons": 6, "carriers": "on or beside the defect", "lowest_of_the_charges_tried_at_fermi_levels": "above 1.43 eV and below 3.58 eV", "formation_energy_in_r2scan_ev": 3.0, "correction_included_in_hse06_ev": 0.04, "bonds_of_the_added_Eu": "N at 2.24, N at 2.30, O at 2.34, N at 2.39, O at 2.54, N at 2.59, O at 2.88, N at 2.99 Å", "atoms_with_most_spin": [{"atom": "Eu110", "spin": 6.07}], "unpaired_electrons_tried_in_either_method": [6], "starts": {"HSE06": 1, "r²SCAN": 10}, "largest_force_ev_per_angstrom": 0.025, "relaxed_positions_of_atoms_that_moved_over_0.15_angstrom": {"N2": [8.13, 3.35, 9.1], "N19": [0.7, 0.65, 10.44], "N22": [11.03, 0.84, 7.58], "N23": [0.23, 6.19, 6.15], "N25": [2.65, 2.28, 7.09], "N28": [8.63, 5.3, 7.28], "N34": [9.12, 1.06, 10.23], "N36": [0.86, 1.45, 4.97], "N37": [8.35, 5.95, 10.09], "N38": [1.89, 6.88, 3.73], "N39": [0.7, 3.64, 7.06], "N41": [9.77, 4.48, 0.75], "N44": [9.97, 7.26, 8.22], "O47": [10.44, 4.55, 8.85], "O57": [2.35, 2.58, 9.86], "O58": [0.95, 2.81, 1.05], "O62": [9.73, 3.61, 5.81], "O66": [7.18, 7.53, 8.24], "Si68": [9.34, 3.84, 4.28], "Si69": [10.37, 4.65, 7.0], "Si87": [9.16, 4.48, 9.91], "Si94": [0.98, 1.95, 6.58], "Si102": [8.47, 6.58, 8.49], "Si103": [7.73, 1.84, 9.8], "Si107": [1.75, 1.55, 0.35], "Eu110": [10.92, 2.3, 9.28]}}, {"charge": "−2", "unpaired_electrons": 7, "carriers": "on or beside the defect", "lowest_of_the_charges_tried_at_fermi_levels": "above 3.58 eV", "formation_energy_in_r2scan_ev": 5.81, "correction_included_in_hse06_ev": 0.64, "bonds_of_the_added_Eu": "N at 2.33, O at 2.42, N at 2.43, N at 2.51, O at 2.62, N at 2.67, N at 2.92, O at 2.96 Å", "atoms_with_most_spin": [{"atom": "Eu110", "spin": 6.88}], "unpaired_electrons_tried_in_either_method": [7], "starts": {"HSE06": 1, "r²SCAN": 9}, "largest_force_ev_per_angstrom": 0.024, "relaxed_positions_of_atoms_that_moved_over_0.15_angstrom": {"N2": [8.15, 3.35, 9.09], "N19": [0.7, 0.59, 10.54], "N22": [11.04, 0.81, 7.55], "N23": [0.23, 6.2, 6.14], "N25": [2.64, 2.28, 7.12], "N28": [8.61, 5.32, 7.26], "N34": [9.02, 0.97, 10.31], "N36": [0.89, 1.47, 4.97], "N37": [8.36, 5.93, 10.09], "N38": [1.91, 6.89, 3.73], "N39": [0.7, 3.66, 7.01], "N41": [9.8, 4.48, 0.74], "N44": [9.96, 7.28, 8.21], "O47": [10.45, 4.66, 8.81], "O57": [2.39, 2.57, 9.9], "O58": [1.0, 2.8, 1.12], "O61": [5.32, 0.27, 2.25], "O62": [9.7, 3.62, 5.82], "O66": [7.18, 7.53, 8.26], "Si68": [9.35, 3.84, 4.28], "Si69": [10.37, 4.66, 7.01], "Si74": [6.44, 0.61, 1.11], "Si87": [9.22, 4.46, 9.88], "Si94": [0.97, 1.96, 6.59], "Si102": [8.47, 6.57, 8.49], "Si103": [7.73, 1.83, 9.8], "Si107": [1.74, 1.53, 0.36], "Eu110": [10.87, 2.32, 9.3]}}]}